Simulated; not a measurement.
{"formula": "Sr8MgMn6O20", "space_group": "P1", "property": "Bader charges", "method": {"name": "r²SCAN+U (U = 1.7 eV on Mn), with Bader's analysis of the density", "program": "our DFT code", "known_error": "In our tests on over 100 crystals, our DFT code's and VASP's mean charges of an element differed by 0.01 e in the median, and by about 0.3 e at most, in perchlorates, where our DFT code's match a calculation with all the electrons."}, "notes": ["Sites are numbered by element in the order of the structure's list, and are given only where an element's atoms differ by 0.05 e or more.", "A Bader charge is not an oxidation state: in a salt it's usually smaller, and in an alloy it also counts how the atoms share the space.", "Our own script averages the atoms' charges, and gives any maximum of the density on a bond between two like atoms of a non-metal or metalloid to those atoms.", "The remaining notes are on the crystal's structure and ground state.", "In our tests on oxides, the gap in r²SCAN with a U missed measured ones by 0.5 eV on average, and was about as often too wide as too narrow.", "r²SCAN+U can choose the wrong magnetic order, or give one to a crystal that really has none."], "caution": "The crystal's structure or ground state is in some doubt; see the notes after the results.", "values": {"mean_charges_e": {"Sr": 1.61, "Mg": 1.72, "Mn": 1.89, "O": -1.3}, "charges_of_unlike_sites_e": {"Sr1": 1.61, "Sr2": 1.6, "Sr3": 1.64, "Sr4": 1.59, "Sr5": 1.62, "Sr6": 1.59, "Sr7": 1.61, "Sr8": 1.63, "Mn1": 1.93, "Mn2": 1.92, "Mn3": 1.94, "Mn4": 1.94, "Mn5": 1.81, "Mn6": 1.79, "O1": -1.25, "O2": -1.19, "O3": -1.4, "O4": -1.26, "O5": -1.26, "O6": -1.37, "O7": -1.31, "O8": -1.27, "O9": -1.27, "O10": -1.27, "O11": -1.36, "O12": -1.28, "O13": -1.25, "O14": -1.21, "O15": -1.43, "O16": -1.26, "O17": -1.33, "O18": -1.35, "O19": -1.29, "O20": -1.33}, "mean_basin_volumes_Å3": {"Sr": 16.4, "Mg": 5.1, "Mn": 7.2, "O": 13.8}}, "structure": {"cell": {"a": 5.627, "b": 6.69, "c": 13.313, "alpha": 88.17, "beta": 86.33, "gamma": 65.86}, "sites": [["Sr", "1a", 0, 0, 0], ["Sr", "1a", 0.0004, 0.8878, 0.2575], ["Sr", "1a", 0.2831, 0.4265, 0.0187], ["Sr", "1a", 0.3245, 0.4501, 0.5883], ["Sr", "1a", 0.5232, 0.0056, 0.7919], ["Sr", "1a", 0.6397, 0.8627, 0.5429], ["Sr", "1a", 0.7542, 0.4512, 0.2104], ["Sr", "1a", 0.8096, 0.4296, 0.7796], ["Mg", "1a", 0.4045, 0.6841, 0.3942], ["Mn", "1a", 0.0757, 0.9587, 0.6471], ["Mn", "1a", 0.1758, 0.6961, 0.7983], ["Mn", "1a", 0.3742, 0.2023, 0.3055], ["Mn", "1a", 0.4955, 0.9493, 0.1398], ["Mn", "1a", 0.6559, 0.6907, 0.9891], ["Mn", "1a", 0.8929, 0.207, 0.478], ["O", "1a", 0.0089, 0.024, 0.7867], ["O", "1a", 0.0571, 0.2188, 0.3564], ["O", "1a", 0.1303, 0.8743, 0.4993], ["O", "1a", 0.163, 0.1604, 0.1575], ["O", "1a", 0.2202, 0.1502, 0.6206], ["O", "1a", 0.2952, 0.5019, 0.3114], ["O", "1a", 0.3302, 0.3968, 0.7944], ["O", "1a", 0.3948, 0.7159, 0.891], ["O", "1a", 0.3911, 0.7276, 0.1026], ["O", "1a", 0.401, 0.7327, 0.6869], ["O", "1a", 0.4854, 0.8689, 0.284], ["O", "1a", 0.5085, 0.0173, 0.9993], ["O", "1a", 0.6081, 0.1617, 0.1862], ["O", "1a", 0.6095, 0.1276, 0.4027], ["O", "1a", 0.6818, 0.5113, 0.4788], ["O", "1a", 0.7512, 0.1632, 0.6112], ["O", "1a", 0.7923, 0.3908, 0.9882], ["O", "1a", 0.8551, 0.7379, 0.116], ["O", "1a", 0.9147, 0.7063, 0.8933], ["O", "1a", 0.9394, 0.7321, 0.6833]], "relaxed_in": "r²SCAN+U (U = 1.7 eV on Mn)", "starting_structure": "a calculated one from the Materials Project"}, "ground_state": {"method": "r²SCAN+U", "program": "our DFT code", "energy_above_hull_meV_per_atom": 87, "magnetic_order": "antiferromagnetic", "kind_of_order_is_decided_in_this_method": false}, "notes_on_the_results": {"notes": ["The remaining notes are on the crystal's structure and ground state.", "Started from a learned potential's guess instead, DFT relaxes the crystal into another form, with space group P1 and 13.02 Å³ per atom, which is 9 meV per atom lower, and which the energy above the hull doesn't count.", "The magnetic order is undecided, since the lowest states are too close to rank with confidence."]}, "run_times": {"this_property": ["Our DFT code, r²SCAN+U single point with Bader charges (70 atoms, 56 k-points, spin-polarised): 3.9 min on 16 vCPUs (AMD EPYC)."]}}